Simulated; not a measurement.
{"formula": "YCuSnS3", "space_group": "P2_1/m", "property": "Seebeck coefficient against doping and temperature", "of": {"carriers": "electrons"}, "method": {"name": "Boltzmann equation at a constant relaxation time, on HSE06's bands with spin–orbit coupling, as our own script fitted them to its levels and r²SCAN's", "program": "The DFT code and BoltzTraP2 26.3.1", "known_error": "In our only tests with gaps over 1 eV in r²SCAN, on three oxides and TiCoSb, whose gaps reach 2.2 eV, it fell short of all 14 measured coefficients, typically by a third."}, "notes": ["BoltzTraP2 interpolated the bands from 343 k-points that symmetry leaves distinct, and misses further points near the edges by about 3 meV.", "Each mass is that of one parabolic band with as many electrons and the same conductivity or Seebeck coefficient.", "The values without an axis are for grains of all orientations side by side. In so low a symmetry the axes are the conductivity's principal ones, which are found anew at each doping and temperature.", "While one sign of carrier conducts, the coefficient depends on how the relaxation time changes with energy, and not on its length. The second set of values has scattering in proportion to the density of states, which in doped crystals missed measurements by more, nearly always falling short, and sometimes had the wrong sign.", "Doping only moves the Fermi level in the static crystal's bands, which is crude at 10²¹ per cm³. Phonon drag and polarons are left out, and whether the crystal can be so doped or so heated isn't calculated.", "The remaining notes are on the crystal's structure and ground state.", "r²SCAN puts Cu's and Ag's filled d levels too high, so such a compound's gap is typically 0.6 to 1.1 eV too narrow, and can close."], "caution": "Some of these results are doubtful; see the notes after them.", "values": {"net_doping_per_cm3": [1e+18, 1e+19, 1e+20, 1e+21], "seebeck_coefficient_microvolt_per_K": {"300 K": [-507, -312, -149, -42], "600 K": [-621, -424, -236, -82], "900 K": [-679, -481, -287, -114]}, "seebeck_coefficient_with_scattering_by_density_of_states_microvolt_per_K": {"300 K": [-438, -244, -82, -22], "600 K": [-541, -344, -164, -43], "900 K": [-604, -406, -217, -64]}, "seebeck_coefficient_by_axis_microvolt_per_K": {"best conducting": {"300 K": [-494, -299, -137, -43], "600 K": [-611, -415, -232, -80], "900 K": [-677, -479, -286, -110]}, "second": {"300 K": [-540, -345, -173, -40], "600 K": [-638, -439, -241, -78], "900 K": [-678, -480, -283, -111]}, "third": {"300 K": [-510, -316, -154, -47], "600 K": [-626, -429, -241, -94], "900 K": [-692, -494, -300, -135]}}, "conductivity_over_relaxation_time_1e18_per_ohm_m_s": {"300 K": [0.038, 0.38, 3.8, 35], "600 K": [0.037, 0.37, 3.7, 33], "900 K": [0.035, 0.35, 3.5, 31]}, "conductivity_over_relaxation_time_by_axis_1e18_per_ohm_m_s": {"best conducting": {"300 K": [0.071, 0.71, 6.6, 61], "600 K": [0.063, 0.63, 6.2, 58], "900 K": [0.058, 0.58, 5.8, 53]}, "second": {"300 K": [0.028, 0.28, 3.3, 30], "600 K": [0.034, 0.34, 3.5, 29], "900 K": [0.034, 0.34, 3.3, 27]}, "third": {"300 K": [0.014, 0.14, 1.4, 14], "600 K": [0.014, 0.14, 1.4, 14], "900 K": [0.014, 0.14, 1.4, 13]}}, "fermi_level_above_the_conduction_band_bottom_eV": {"300 K": [-0.08, -0.02, 0.07, 0.26], "600 K": [-0.23, -0.11, 0.03, 0.25], "900 K": [-0.4, -0.22, -0.03, 0.23]}, "conductivity_mass_in_electron_masses": {"300 K": [0.75, 0.75, 0.74, 0.8], "600 K": [0.76, 0.76, 0.76, 0.84], "900 K": [0.8, 0.8, 0.81, 0.9]}, "seebeck_mass_in_electron_masses": {"300 K": [1.1, 1.1, 1.3, 1.4], "600 K": [1.3, 1.4, 1.4, 1.4], "900 K": [1.4, 1.4, 1.4, 1.4]}, "highest_power_factor_over_relaxation_time_1e10_W_per_m_K2_s": {"300 K": 10, "600 K": 27, "900 K": 44}, "doping_at_that_power_factor_per_cm3": {"300 K": 3e+20, "600 K": 4e+20, "900 K": 6e+20}, "seebeck_coefficient_at_that_power_factor_microvolt_per_K": {"300 K": -99, "600 K": -138, "900 K": -153}, "with_a_coefficient_of_at_least_100_microvolt_per_K": {"highest_power_factor_over_relaxation_time_1e10_W_per_m_K2_s": {"300 K": 10}, "doping_at_that_power_factor_per_cm3": {"300 K": 3e+20}, "seebeck_coefficient_at_that_power_factor_microvolt_per_K": {"300 K": -101}}, "gap_of_these_bands_eV": 2.05}, "structure": {"cell": {"a": 4.006, "b": 10.279, "c": 6.708, "beta": 106.36}, "sites": [["Y", "2a", 0, 0, 0], ["Cu", "2e", 0.4539, 0.25, 0.9482], ["Sn", "2e", 0.5911, 0.25, 0.5095], ["S", "2e", 0.0671, 0.25, 0.153], ["S", "4f", 0.3735, 0.0692, 0.7312]], "relaxed_in": "r²SCAN", "starting_structure": "a calculated one from the Alexandria database"}, "ground_state": {"method": "r²SCAN", "program": "dft", "energy_above_hull_meV_per_atom": 27, "magnetic_order": "none"}, "notes_on_the_results": {"notes": ["The bands are r²SCAN's, corrected by a fit to HSE06's own levels at 52 k-points. Near the edges the fit misses a point that is left out of it by about 12 meV, on average.", "The bands have a gap of 2.05 eV, against a gap of 1.50 eV in r²SCAN with spin–orbit coupling.", "Within 0.3 eV of their bottom, the conduction bands have minima at the zone-boundary point k = (0, 0, 0.5) (one valley) and at the zone-boundary point k = (0.5, 0, 0) (one valley, 0.09 eV higher). Here k is in the reciprocal axes of the conventional cell. Near the valence band's top the fit misses one of HSE06's own levels by 36 meV. Valleys with a barrier of under 15 meV between them count as one.", "The highest power factor is sought among the dopings of 10¹⁷ to 10²¹ per cm³ that give the coefficient the carriers' own sign, and leave the Fermi level within 0.5 eV of the gap. At 300 K its coefficient is under 100 μV/K in size, so the carriers' own conduction of heat would leave a poor thermoelectric."]}, "run_times": {"this_property": ["r²SCAN+SOC single point with band energies, 7 runs (12 atoms, 40 k-points): from 15 s (bands at 16 k-points) to 49 s (bands at 98 k-points) on 16 vCPUs (Intel Xeon), summing to 3.5 min.", "Gaussian-process model of a hybrid's correction to the bands, 4 runs: 1 to 2 s each on 4 vCPUs (Intel Xeon), summing to 7 s.", "HSE06+SOC single point with band energies, 3 runs (12 atoms, 16 k-points, light settings): from 1.9 min (bands at 12 k-points) to 3.6 min (bands at 18 k-points) on 16 vCPUs (Intel Xeon), summing to 7.6 min.", "BoltzTraP2, band interpolation and Boltzmann transport (12 atoms, 12 bands, 343 irreducible k-points): 6 s on 4 vCPUs (Intel Xeon).", "BoltzTraP2, band interpolation and search for valleys (12 atoms, 12 bands, 343 irreducible k-points): 3 s on 4 vCPUs (Intel Xeon).", "Together these used 3.0 vCPU-hours."]}}